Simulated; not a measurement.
{"film": "amorphous Zr₂Al₂O₇", "guest": "K", "method": "Plane-wave PAW DFT in our DFT code, at Γ, in fixed periodic cells with one added atom of the guest. Many starts were proposed by a learned potential, and r²SCAN found every structure here, with a cutoff of 330 eV, coarse grids and a held total spin. Energies are single points at those structures, with a free spin and the program's search for lower electronic states, in r²SCAN, r²SCAN+rVV10 and PBEsol at 570 eV, and in HSE06 and DD-PBE0 at 510 eV. (The cutoffs are smooth, and the program's warnings quote their upper ends, 10% higher.) Another method may prefer another site, spin or path than r²SCAN's. DD-PBE0 is PBE0 with 1/ε∞ of exact exchange, here 0.26. A full shell with a wide gap was tested for a magnetic state only in r²SCAN. There is no spin–orbit coupling, and no thermal or zero-point term. A cell's highest filled and lowest empty Kohn–Sham levels are given where they lie at the guest, shifted for its images, which can put them outside the gap.", "cells": "The film is modelled by 6 periodic cells, with no surface, which were chosen from 8 for a low energy and a wide gap. First the learned potential PET-MAD-S 1.6 quenched them from the melt at a median rate of about 60 K/ps, with springs to keep hot anions from pairing. r²SCAN, in an earlier build of our DFT code, then aged each by keeping whichever of over 100 local disturbances lowered it, and r²SCAN+rVV10 relaxed it to zero stress. This record uses 2 of them.", "check_against_measurements": "We found no measured energy of solution or charge level to check these against. Ten ions' bonds in silica, two silicate glasses and As₂Se₃ were a mean of 3.7% from those in X-ray absorption, and mostly too long, which missed our mark of 3%. The measured ions have compensating charges nearby, which these lack, and six are in a glass of another composition.", "known_errors": "Cells scatter by a median 0.14 eV, and in 10 trials another seed's first search moved the stablest energy by a mean of 0.15 eV (each about 6% of a typical one), and at worst by 0.65 eV. In cells four times as large, 9 energies at charge +1 moved by a mean of 0.02 eV (about 1%), 16 at +2 by 0.10 eV (2%), and 10 at higher charges by 0.25 eV (5%), and at worst by 0.53 eV. About a tenth of charged sites have a potential that is centred away from the guest, and can be further off. VASP's r²SCAN, at the same structures, differed from 21 energies of solution by a mean of 0.04 eV (1.5%). A search twice as hard found a site over 0.1 eV lower for 16 of 81 charges, and ended that much higher for 3. Real films have rarer and deeper sites, and other defects, than a few small cells do, and their density may differ.", "film_alone": {"atoms_in_a_cell": {"Al": 20, "O": 70, "Zr": 20}, "density_g_per_cm3": 4.74, "r²SCAN_permittivity_at_Γ_as_a_median_of_three_cells": {"static": 15.85, "optical": 3.91}, "gap_at_Γ_eV": {"r²SCAN": 4.27, "r²SCAN+rVV10": 4.26, "PBEsol": 3.74, "HSE06": 5.4, "DD-PBE0": 6.26}}, "definitions": "An energy of solution is that of moving one atom from its own crystal (bcc K, relaxed in each semilocal method on a dense mesh), or from the vacuum, to the lowest site found in a cell. Any electrons go to or from the middle of that method's gap. A real contact sets another Fermi level, and each eV higher adds the charge × 1 eV, so a negative energy needn't mean that the metal dissolves. A charge is the whole cell's, and needn't be the guest's oxidation state. Its images are corrected by Kumagai and Oba's scheme. Charges from 0 to +1 were tried. A learned potential relaxed over 100 starts in a cell, in its voids and its bonds, and at each charge r²SCAN relaxed the lowest few and some others. The guest replaces no atom, so a slow reaction with the film could end lower. A charge has values only if r²SCAN leaves no loose electron, hole or spin in the film in at least half of the cells, though the film's own bonds may take up or give a pair of electrons. A level under 0 or over the gap lies in a band. Two of the film's atoms count as bonded up to 0.33 Å over their covalent radii's sum, unless both are Si, Ge, B or P and they share two or more N, O or C neighbours. A bond is listed as broken or made only if their distance also changes by over 0.5 Å, and a metal's contacts with metals, Si or Ge aren't listed.", "stablest_charge_at_mid-gap": {"r²SCAN": "+1", "r²SCAN+rVV10": "+1", "PBEsol": "+1", "HSE06": "+1", "DD-PBE0": "+1"}, "its_mean_energy_of_solution_eV": {"from_its_crystal": {"r²SCAN": -0.71, "r²SCAN+rVV10": -0.95, "PBEsol": -0.73}, "from_the_free_atom": {"r²SCAN": -1.55, "r²SCAN+rVV10": -1.87, "PBEsol": -1.66, "HSE06": -1.6, "DD-PBE0": -1.66}}, "references'_moments_μB": {"the_free_atom": 1.0}, "methods_agree_on": {"the_sign_from_its_crystal": true, "the_sign_from_the_free_atom": true}, "by_charge": {"+1": {"mean_from_its_crystal_eV": {"r²SCAN": -0.71, "r²SCAN+rVV10": -0.95, "PBEsol": -0.73}, "mean_from_the_free_atom_eV": {"r²SCAN": -1.55, "r²SCAN+rVV10": -1.87, "PBEsol": -1.66, "HSE06": -1.6, "DD-PBE0": -1.66}, "r²SCAN_lowest_sites": {"cell 1": {"from_its_crystal_eV": -0.02, "the_same_in_VASP_6.6.1_eV": -0.02, "charge_correction_in_that_eV": 0.1, "film's_bonds_changed": {"broken": {"Zr–O": 5}, "made": {"Zr–O": 5}}, "neighbours_Å": "O 2.44, O 2.52, O 2.53, O 2.62, O 2.63, O 2.66, Al 2.69, O 2.79, O 2.90, O 3.22", "guest's_Bader_charge_e": 0.79, "cell's_moment_μB": 0, "atoms_within_3.6_Å_of_the_guest_xyz": "O -1.03 2.20 0.27; O 0.06 -2.06 -1.45; O 1.30 0.72 2.05; O 2.56 -0.38 -0.42; O -2.58 -0.49 0.14; O 1.26 -1.96 1.29; Al 2.27 -0.58 1.33; O 0.90 1.84 -1.89; O -1.59 0.67 2.33; Al -0.71 -1.06 -2.79; Zr -1.07 2.29 -1.77; Al 2.01 -1.72 -1.82; O -1.55 0.57 -2.77; Zr -2.16 -1.28 2.04; O 1.16 -0.55 -2.99; Zr -2.95 1.56 0.89; O -1.23 -2.95 1.35"}, "cell 2": {"from_its_crystal_eV": -1.4, "charge_correction_in_that_eV": 0.09, "film's_bonds_changed": {"broken": {"Al–O": 10, "Zr–O": 10}, "made": {"Al–O": 8, "Zr–O": 12}}, "neighbours_Å": "O 2.49, O 2.54, O 2.59, O 2.62, O 2.68, O 2.68, O 2.85, O 3.02, O 3.08", "guest's_Bader_charge_e": 0.81, "cell's_moment_μB": 0, "atoms_within_3.6_Å_of_the_guest_xyz": "O -0.39 1.97 1.48; O 1.00 -0.55 -2.27; O -1.95 -0.09 1.70; O -1.48 -1.58 -1.48; O 0.85 -2.54 0.06; O 0.94 2.24 -1.13; O -2.47 0.97 -1.06; Al 1.05 1.51 2.32; O 2.33 1.53 1.15; Al -0.44 -2.85 -1.06; O 2.78 -1.14 0.69; Zr 2.36 -1.72 -1.24; Zr -2.11 2.27 0.69; O 0.86 -0.05 3.11; Al -2.96 -0.70 -1.34; Al -0.95 -0.50 3.15; O -0.20 -2.19 2.66; O 3.32 0.33 -1.29; Zr 1.75 1.31 -2.86"}}}}, "charges_with_no_value": {"0": "In r²SCAN an electron lies in the film, away from the guest, in most or all of the cells."}, "run_times": ["relaxations with a learned potential, and not DFT, 8 runs (111 atoms): 8 to 30 s each on one shared H100.", "relaxations at each charge, in r²SCAN at the searches' cutoff, in our DFT code, 2 runs (111 atoms): 422 to 492 s each on 8 vCPUs (AMD EPYC).", "single points in r²SCAN, then r²SCAN+rVV10, then PBEsol, with the search for lower states, in our DFT code, 4 runs (110 to 111 atoms): 90 to 140 s each on 8 vCPUs (AMD EPYC).", "single points in HSE06, then DD-PBE0, with the search for lower states, in our DFT code, 2 runs (110 atoms): 14 to 20 s each on one H200.", "relaxations at each charge, in r²SCAN at the searches' cutoff, in our DFT code, 2 runs: 2 s each on 4 vCPUs (Intel Xeon).", "single points in HSE06, then DD-PBE0, with the search for lower states, in our DFT code (111 atoms): 186 s on 16 vCPUs (Intel Xeon).", "relaxations of the film with the guest taken out, in r²SCAN at the searches' cutoff, in our DFT code, 2 runs (110 atoms): 82 to 95 s each on 4 vCPUs (Intel Xeon).", "single points in r²SCAN, with the search for lower states, in our DFT code, 2 runs (110 atoms): 87 to 106 s each on 8 vCPUs (AMD EPYC, Intel Xeon).", "single points in HSE06, then DD-PBE0, with the search for lower states, in our DFT code (111 atoms): 20 s on one H100.", "the free atom in r²SCAN, in our DFT code (1 atoms): 40 s on 8 vCPUs (AMD EPYC).", "the free atom in r²SCAN+rVV10, in our DFT code (1 atoms): 37 s on 8 vCPUs (AMD EPYC).", "the free atom in PBEsol, in our DFT code (1 atoms): 19 s on 8 vCPUs (AMD EPYC).", "the free atom in HSE06, in our DFT code (1 atoms): 25 s on 8 vCPUs (AMD EPYC).", "the free atom in DD-PBE0, in our DFT code (1 atoms): 28 s on 8 vCPUs (AMD EPYC).", "the guest's own crystal, relaxed in r²SCAN, in our DFT code (1 atoms): 12 s on 8 vCPUs (AMD EPYC).", "the guest's own crystal, relaxed in r²SCAN+rVV10, in our DFT code (1 atoms): 15 s on 8 vCPUs (AMD EPYC).", "the guest's own crystal, relaxed in PBEsol, in our DFT code (1 atoms): 11 s on 8 vCPUs (AMD EPYC)."]}